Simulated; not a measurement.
{"formula": "LaNi4Ge2", "space_group": "I4/mcm", "property": "optical response and colour of a metal", "method": {"name": "r²SCAN", "program": "dft", "known_error": "In our tests on 21 metals, its reflectance near 633 nm missed the measured one by 4 percentage points in the median, but by 19 to 28 in copper, TiN and AuAl₂, and in an earlier test by 38 in VN."}, "notes": ["The spectrum is that of independent particles, without local fields or spin–orbit coupling. The free electrons' damping isn't calculated, but taken as 0.1 eV. The transitions between bands are smeared by 0.1 eV, and their lifetimes, which would smooth peaks and dips, are left out.", "A reflectance is a flat surface's at normal incidence, and the colour is that of its mirror reflection in daylight. They and ε are means over polarisations. The film is free-standing and has that mean ε, and the sunlight is AM1.5G. The sphere is far smaller than the wavelength, and a value for a range is a mean over photon energy.", "r²SCAN misplaces the f levels of La, so the transitions from or to them are unreliable.", "The lowest plasmon is taken as the first energy at which ε₁ rises through zero with an ε₂ under 2, or under 5 if that zero is sharp. The strongest peak of energy loss can lie far higher. Over 8 eV ε₁ often grazes zero, so the plasmon can be many eV wide, and another zero could have counted. Its energy hasn't been tested against measurement."], "values": {"unscreened_plasma_energy_of_free_electrons_eV": 3.4, "least_unscreened_plasma_energy_over_polarisations_eV": 3.01, "polarisation_of_plasmon_and_onset": "along c", "lowest_plasmon_eV": 14.82, "interband_onset_eV": null, "reflectance_percent": {"450 nm": 44, "550 nm": 45, "633 nm": 52, "650 nm": 53}, "permittivity_at_633_nm": {"ε1": -1.1, "ε2": 17}, "interband_ε2": {"0.5 eV": 53, "0.75 eV": 36, "1 eV": 28, "1.25 eV": 22, "1.5 eV": 22, "2 eV": 16, "3 eV": 14, "5 eV": 8.6}, "plasmonic_quality_−ε1/ε2_at_633_nm": 0.06, "colour_CIELAB": {"L*": 74, "a*": 5, "b*": 3, "C*": 6}, "sunlight_absorbed_by_an_opaque_piece_percent": 46, "daylight_through_a_10_nm_film_percent": 32, "width_of_hyperbolic_range_eV": 0.0, "absorption_of_a_small_sphere_in_water_um2_per_um3": {"400 to 700 nm": 16, "700 to 1350 nm": 6.2}, "mean_interband_ε2_from_800_to_2500_nm": 31}, "structure": {"cell": {"a": 7.421, "c": 7.443}, "sites": [["La", "4a", 0, 0, 0.25], ["Ni", "16l", 0.1392, 0.6392, 0.1601], ["Ge", "8h", 0.3426, 0.8426, 0]], "relaxed_in": "r²SCAN", "starting_structure": "a guess, made by putting other elements into another crystal's structure, and relaxing or resizing it with learned potentials"}, "ground_state": {"method": "r²SCAN", "program": "dft", "energy_above_hull_meV_per_atom": 49, "magnetic_order": "none"}, "notes_on_the_results": {"notes": ["The free electrons' plasma energy is 3.40 eV (3.0 across c and 4.1 along c). The plasmon is given for light polarised along c, where the crystal conducts best. That polarisation's ε₁ first rises through zero at 1.42 eV, but with an ε₂ of 12 that is too damped to count as a plasmon. The lowest zero that is sharp, or has little loss, is the plasmon at 14.82 eV.", "For light polarised along c, the ε₂ of the transitions between bands is already over 1 at 0.3 eV, the lowest energy that is looked at, so no onset is given. A clear window, in which it stays under 1 just above the plasmon, is looked for only where the plasmon lies under 5 eV.", "At 633 nm, by axis, ε is −1.7 + 16i across c and 0.15 + 18i along c.", "The absorption of a small sphere of it in water has no strong, clear peak between 0.5 and 5 eV, but rises to 58 μm² per μm³ by 5 eV. The sphere's plasmon needs ε₁ near −3.5 and a small ε₂.", "From 1.45 eV to 2.17 eV, ε₁ is negative for one polarisation and positive for another, and that is the widest of several such stretches. But to count as hyperbolic it has to be larger in size than ε₂ in both, and no such range is 0.05 eV wide. Within that stretch it comes nearest at 1.64 eV, where ε is −3.9 + 23i across c and 7.4 + 15i along c."]}, "run_times": {"this_property": ["r²SCAN single point with independent-particle optics (14 atoms, 7×7×7 k-mesh, 240 bands, k·p interpolation between the k-points): 5.5 min on 4 vCPUs (Intel Xeon)."]}}